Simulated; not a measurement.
{"formula": "Sm", "space_group": "R-3m", "property": "relaxed structure and ground state", "method": {"name": "PBE", "program": "our DFT code", "in_general": "The crystal is relaxed with density functional theory in our DFT code, a plane-wave PAW code, using PBE, a GGA functional, with spin. DFT starts from a learned potential's guess (PET-MAD or PET-OMat) where that lies near the starting structure, and from the starting structure too where the guess goes far. A few collinear magnetic orders are tried wherever a moment survives, and the relaxation keeps the starting symmetry unless such an order lowers it. All this is at 0 K, for perfectly ordered crystals, without zero-point energy, spin–orbit coupling, a Hubbard U or long-range dispersion forces.", "caveats": ["Holding 4f in the core can leave false steps in formation energy against La and Lu, which keep it in the valence. We haven't measured them in PBE. A frozen 4f shell overstates the lanthanides' contraction. In our r²SCAN tests against measured cells, insulators' volumes were typically 2% too large with Pr or Nd and 1 to 2% too small with Dy to Tm, against 0.5% too large with Y, La or Lu.", "Our PAW files hold the 4f electrons of Sm in the core, as those of a trivalent ion, so its 4f moments and levels are left out unless a method treats that shell by name."]}, "notes": ["Sm is calculated as trivalent, with its 4f electrons held in the core, so their moment and levels are left out. Its PAW file is pslibrary's, regenerated by Quantum ESPRESSO 7.5's atomic code with an added f projector that was set by agreement with VASP.", "Holding 4f in the core can leave false steps in formation energy against La and Lu, which keep it in the valence. We haven't measured them in PBE. A frozen 4f shell overstates the lanthanides' contraction. In our r²SCAN tests against measured cells, insulators' volumes were typically 2% too large with Pr or Nd and 1 to 2% too small with Dy to Tm, against 0.5% too large with Y, La or Lu."], "values": {"volume_Å3_per_atom": 33.95, "density_g_per_cm3": 7.35, "formation_energy_eV_per_atom": 0.0, "band_gap_eV": 0.0, "magnetic_order_without_4f_moments": "none"}, "structure": {"cell": {"a": 3.659, "c": 26.352}, "sites": [["Sm", "3a", 0, 0, 0], ["Sm", "6c", 0, 0, 0.2224]], "relaxed_in": "PBE", "starting_structure": "a measured one from the Crystallography Open Database", "before_relaxation": {"space_group": "R-3m", "cell": {"a": 3.621, "c": 26.249}, "sites": [["Sm", "3a", 0, 0, 0], ["Sm", "6c", 0, 0, 0.2222]]}}, "measured": ["Measured at an unlisted temperature: a = 3.621 Å and c = 26.249 Å (Daane et al., Acta Crystallographica, 1954; COD 9014498). The relaxed volume is 2.5% larger. In the measured cell, the relaxed fractional coordinates put every atom within 0.01 Å of its measured place."], "notes_on_the_results": {"notes": ["Relaxed Sm: space group R-3m, 3 atoms in the primitive cell, 33.95 Å³ per atom, 7.35 g/cm³", "Neighbours: Sm1 has 12 Sm (6 at 3.61 and 6 at 3.66 Å) [cuboctahedron]. Sm2 has 12 Sm (3 at 3.61, 3 at 3.62 and 6 at 3.66 Å) [anticuboctahedron].", "Formation energy: 0.000 eV per atom, from rhombohedral Sm (space group R-3m).", "Magnetism: no moments. No lower state came from starting with parallel or opposed spins. Sm's 4f moment is left out, since its 4f electrons are held in the core.", "Band gap (PBE): none, so it is a metal. The density of states at the Fermi level, averaged over about 0.1 eV, is 1.29 per eV per atom."]}, "run_times": {"this_calculation": ["Our DFT code, PBE single point, 7 runs: from 2 s (3 atoms, 100 k-points, spin-polarised) to 18 s (6 atoms, 196 k-points, spin-polarised, light settings) on 4 vCPUs, summing to 48 s.", "Our DFT code, PBE relaxation (3 atoms, 432 k-points, 4 steps): 5 s on 4 vCPUs (AMD EPYC).", "Our DFT code, PBE relaxation (3 atoms, 2,700 k-points, 4 steps): 14 s on 16 vCPUs (Intel Xeon).", "Our DFT code, PBE single point with band energies (3 atoms, 512 k-points, bands at 267 k-points): 7 s on 4 vCPUs (AMD EPYC).", "Together these used 7.7 vCPU-minutes."]}}